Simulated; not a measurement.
{"formula": "Nd2Te3", "space_group": "Pnma", "property": "relaxed structure and ground state", "method": {"name": "vdW-DF2", "program": "VASP 6.6.1", "in_general": "The crystal is relaxed with density functional theory in VASP, a plane-wave PAW code, using vdW-DF2, a nonlocal van der Waals functional, with spin. DFT starts from a learned potential's guess (PET-MAD or PET-OMat) where that lies near the starting structure, and from the starting structure too where the guess goes far. A few collinear magnetic orders are tried wherever a moment survives, and the relaxation keeps the starting symmetry unless such an order lowers it. All this is at 0 K, for perfectly ordered crystals, without zero-point energy, spin–orbit coupling or a Hubbard U. VASP gives the energies, forces and stresses, and our own optimiser moves the atoms and the cell, with the stress corrected for the finite cutoff.", "caveats": ["Holding 4f in the core can leave false steps in formation energy against La and Lu, which keep it in the valence. We haven't measured them in vdW-DF2. A frozen 4f shell overstates the lanthanides' contraction. In our r²SCAN tests against measured cells, insulators' volumes were typically 2% too large with Pr or Nd and 1 to 2% too small with Dy to Tm, against 0.5% too large with Y, La or Lu.", "Spin–orbit coupling, which is left out, may narrow or close this gap. In our tests on 257 tellurides, pooled over methods from PBE and r²SCAN to hybrids and G₀W₀, it took 0.2 eV off the gap in the median, and up to 0.6.", "Our PAW files hold the 4f electrons of Nd in the core, as those of a trivalent ion, so its 4f moments and levels are left out unless a method treats that shell by name."]}, "notes": ["Nd is calculated as trivalent, with its 4f electrons held in the core, so their moment and levels are left out.", "Holding 4f in the core can leave false steps in formation energy against La and Lu, which keep it in the valence. We haven't measured them in vdW-DF2. A frozen 4f shell overstates the lanthanides' contraction. In our r²SCAN tests against measured cells, insulators' volumes were typically 2% too large with Pr or Nd and 1 to 2% too small with Dy to Tm, against 0.5% too large with Y, La or Lu."], "structure": {"cell": {"a": 12.68, "b": 4.553, "c": 12.542}, "sites": [["Nd", "4c", 0.0156, 0.25, 0.1875], ["Nd", "4c", 0.1942, 0.25, 0.5008], ["Te", "4c", 0.1183, 0.25, 0.944], ["Te", "4c", 0.2751, 0.25, 0.1944], ["Te", "4c", 0.4557, 0.25, 0.8746]], "relaxed_in": "vdW-DF2", "starting_structure": "a measured one from the Crystallography Open Database", "before_relaxation": {"space_group": "Pnma", "cell": {"a": 12.186, "b": 4.387, "c": 11.869}, "sites": [["Nd", "4c", 0.0153, 0.25, 0.1876], ["Nd", "4c", 0.196, 0.25, 0.4993], ["Te", "4c", 0.1196, 0.25, 0.9431], ["Te", "4c", 0.274, 0.25, 0.2], ["Te", "4c", 0.4562, 0.25, 0.8764]]}}, "values": {"volume_Å3_per_atom": 36.21, "density_g_per_cm3": 6.16, "formation_energy_eV_per_atom": -1.473, "band_gap_eV": 0.28, "least_direct_gap_eV": 0.28, "magnetic_order_without_4f_moments": "none"}, "measured": ["Measured at 153 K: a = 12.186 Å, b = 4.387 Å and c = 11.869 Å (Ijjaali and Ibers, Acta Crystallographica C, 2002; COD 2012921). The relaxed volume is 14.1% larger. In the measured cell, the relaxed fractional coordinates put every atom within 0.07 Å of its measured place."], "notes_on_the_results": {"notes": ["Relaxed Nd₂Te₃: space group Pnma, 20 atoms in the primitive cell, 36.21 Å³ per atom, 6.16 g/cm³", "Neighbours: Nd1 has 7 Te at 3.28 to 3.39 Å. Nd2 has 8 Te (7 at 3.35 to 3.40 and 1 at 3.98 Å). Te1 has 5 Nd (2 at 3.28, 1 at 3.32 and 2 at 3.37 Å). Te2 has 5 Nd (4 at 3.29 to 3.39 and 1 at 3.98 Å). Te3 has 5 Nd (2 at 3.29, 2 at 3.36 and 1 at 3.40 Å).", "Formation energy: −1.473 eV per atom, from double hcp Nd (space group P6_3/mmc) and trigonal Te (space group P3_121).", "Magnetism: no moments survive from a start with parallel spins. Nd's 4f moment is left out, since its 4f electrons are held in the core.", "Band gap (vdW-DF2): 0.28 eV, direct, at Γ. Spin–orbit coupling, which is left out, may narrow or close this gap. In our tests on 257 tellurides, pooled over methods from PBE and r²SCAN to hybrids and G₀W₀, it took 0.2 eV off the gap in the median, and up to 0.6."]}, "run_times": {"this_calculation": ["The learned potential PET-OMat, first guess at the structure, which DFT may not use (20 atoms): 19 s on 4 vCPUs (Intel Xeon).", "VASP, vdW-DF2 single point, 2 runs (20 atoms): 74 s (8 k-points, spin-polarised, light settings) and 3.2 min (32 k-points) on 32 vCPUs (AMD EPYC).", "The learned potential PET-OMat, finite-difference Hessian to precondition DFT's relaxation, 3 runs (20 atoms): 9 to 11 s each on 4 vCPUs (Intel Xeon), summing to 30 s.", "VASP, vdW-DF2 relaxation, 3 runs (20 atoms): from 3.9 min (12 k-points, 4 steps) to 7.8 min (32 k-points, 3 steps) on 32 vCPUs, summing to 16 min.", "VASP, vdW-DF2 single point with band energies (20 atoms, 32 k-points, bands at 70 k-points): 5.0 min on 32 vCPUs (AMD EPYC).", "Together these used 14 vCPU-hours."]}}